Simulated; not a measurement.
{"formula": "Ba2CeWO6", "space_group": "P-1", "property": "magnetic ground state among collinear orders", "method": {"name": "r²SCAN+U (U = 1 eV on Ce and 3 eV on W)", "program": "dft", "known_error": "On oxides and halides of Ce and uranium we have tested it on only two measured magnets, which are too few to give its error."}, "notes": ["The moments are spins alone, and a site's is that within a sphere whose radius is about 0.4 of its atom's shortest bond. That holds only a third to three quarters of a 4d or 5d ion's spin.", "The values with spin–orbit coupling rest on a further run, with no atom moved and the spins started along c. All the others leave it out. A small change in Ce's spin doesn't show that the coupling matters little.", "The gap in r²SCAN+U may be too narrow, but a U on Mo or W can also open a gap in a crystal that is really a metal.", "The magnetic orders were compared without spin–orbit coupling, which is strong on W, and can change which is lowest."], "caution": "Some of these results are doubtful; see the notes after them.", "values": {"magnetic_order": "antiferromagnetic", "kind_of_order_is_decided_in_this_method": true, "net_moment_μB_per_formula_unit": 0.0, "site_moments_μB": {"Ce": [0.93, -0.93], "W": [0.42, -0.42]}, "with_spin_orbit": {"sizes_of_spin_moments_μB": {"Ce": 0.92, "W": 0.41}}, "without_it_on_the_same_k_points": {"sizes_of_spin_moments_μB": {"Ce": 0.93, "W": 0.42}}, "list_of_orders": [{"order": "the ground state's order (spins opposed in none of the W–W pairs at 6.01 Å, 3/4 at 6.07 Å, all at 6.14 Å and all of the Ce–W pairs at 4.24 Å)", "energy_meV_per_magnetic_atom": -5.8}, {"order": "spins opposed in all of the W–W pairs at 6.01 Å, half at 6.07 Å, all at 6.14 Å and all of the Ce–W pairs at 4.24 Å", "energy_meV_per_magnetic_atom": -5.8}, {"order": "spins opposed in all of the W–W pairs at 6.01 Å, half at 6.07 Å, all at 6.14 Å and none of the Ce–W pairs at 4.24 Å", "energy_meV_per_magnetic_atom": -5.7}, {"order": "parallel spins", "energy_meV_per_magnetic_atom": 0}, {"order": "Ce opposed to W (spins opposed in none of the W–W pairs at 6.01 Å, none at 6.07 Å, none at 6.14 Å and all of the Ce–W pairs at 4.24 Å)", "energy_meV_per_magnetic_atom": 4.7}]}, "structure": {"cell": {"a": 6.018, "b": 6.069, "c": 6.091, "alpha": 59.88, "beta": 60, "gamma": 88.98}, "sites": [["Ba", "2i", 0.2452, 0.7405, 0.5077], ["Ce", "1a", 0, 0, 0], ["W", "1e", 0.5, 0.5, 0], ["O", "2i", 0.226, 0.3051, 1.0056], ["O", "2i", 0.2479, 0.3019, 0.4638], ["O", "2i", 0.3389, 0.7828, 0.9515]], "relaxed_in": "r²SCAN+U (U = 1 eV on Ce and 3 eV on W)", "starting_structure": "a calculated one from the Alexandria database"}, "ground_state": {"method": "r²SCAN+U", "program": "dft", "energy_above_hull_meV_per_atom": 21}, "notes_on_the_results": {"notes": ["By their coarse meshes of k-points, the list's energies can be several meV off.", "One compound that might be among its lowest competing phases, Ce₁₆O₂₇ (from the Materials Project, space group P1, with 86 atoms in its primitive cell), went uncalculated, so the energy above the hull may be too low.", "The lowest calculated mixture of competing phases rests on the fitted energy of W, with which that metal's compounds are usually off by 0.1 eV for each of its atoms, and seldom by over 0.3. Alloys and other metal-rich compounds of W are left out in r²SCAN+U, and one of them might lower the mixture.", "W spins are parallel out to 6.02 Å, and opposed in 2/3 of the W–W pairs at 6.06 Å and in all at 6.09 Å. Ce spins are parallel out to 6.02 Å, and opposed in 2/3 of the Ce–Ce pairs at 6.06 Å and in all at 6.09 Å.", "This is the lowest state found from 13 collinear starts. The list's distances and energies, per Ce or W atom, are from rougher runs with fewer k-points, on the structure relaxed from parallel spins. With the two compared states relaxed and with the full k-points, this state lies 6.1 meV per Ce or W atom below parallel spins. The list leaves out further states, from −5.4 up.", "The electrons with a U may settle in several states, and this is the lowest that a search found in this cell. An order of f orbitals can distort a crystal far more here than it really does. The moment on Ce is the spin alone, without the orbital moment, which opposes the spin and is usually larger."]}}